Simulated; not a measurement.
{"formula": "Y3PdCd3Ge2", "space_group": "P-62m", "property": "optical response and colour of a metal", "method": {"name": "r²SCAN", "program": "dft", "known_error": "In our tests on 21 metals, its reflectance near 633 nm missed the measured one by 4 percentage points in the median, but by 19 to 28 in copper, TiN and AuAl₂, and in an earlier test by 38 in VN."}, "notes": ["The spectrum is that of independent particles, without local fields or spin–orbit coupling. The free electrons' damping isn't calculated, but taken as 0.1 eV. The transitions between bands are smeared by 0.1 eV, and their lifetimes, which would smooth peaks and dips, are left out.", "A reflectance is a flat surface's at normal incidence, and the colour is that of its mirror reflection in daylight. They and ε are means over polarisations. The film is free-standing and has that mean ε, and the sunlight is AM1.5G. The sphere is far smaller than the wavelength, and a value for a range is a mean over photon energy. The dip is the lowest clear local minimum from 390 to 750 nm, and its place is only rough.", "The lowest plasmon is taken as the first energy at which ε₁ rises through zero with an ε₂ under 2, or under 5 if that zero is sharp. The strongest peak of energy loss can lie far higher. Over 8 eV ε₁ often grazes zero, so the plasmon can be many eV wide, and another zero could have counted. Its energy hasn't been tested against measurement."], "values": {"unscreened_plasma_energy_of_free_electrons_eV": 2.64, "least_unscreened_plasma_energy_over_polarisations_eV": 2.1, "polarisation_of_plasmon_and_onset": "along c", "lowest_plasmon_eV": 12.42, "interband_onset_eV": null, "reflectance_percent": {"450 nm": 52, "550 nm": 44, "633 nm": 49, "650 nm": 49}, "permittivity_at_633_nm": {"ε1": 5.9, "ε2": 18}, "dip_in_reflectance": {"wavelength_nm": 540, "reflectance_percent": 44}, "interband_ε2": {"0.5 eV": 16, "0.75 eV": 36, "1 eV": 25, "1.25 eV": 20, "1.5 eV": 18, "2 eV": 17, "3 eV": 16, "5 eV": 7.1}, "colour_CIELAB": {"L*": 73, "a*": 5, "b*": -6, "C*": 8}, "sunlight_absorbed_by_an_opaque_piece_percent": 50, "daylight_through_a_10_nm_film_percent": 26, "width_of_hyperbolic_range_eV": 0.09, "absorption_of_a_small_sphere_in_water_um2_per_um3": {"400 to 700 nm": 12, "700 to 1350 nm": 5.5}, "mean_interband_ε2_from_800_to_2500_nm": 25}, "structure": {"cell": {"a": 7.291, "c": 4.255}, "sites": [["Y", "3f", 0.4115, 0, 0], ["Pd", "1a", 0, 0, 0], ["Cd", "3g", 0.7547, 0, 0.5], ["Ge", "2d", "1/3", "2/3", 0.5]], "relaxed_in": "r²SCAN", "starting_structure": "a guess, made by putting other elements into another crystal's structure, and relaxing or resizing it with learned potentials"}, "ground_state": {"method": "r²SCAN", "program": "dft", "energy_above_hull_meV_per_atom": 0, "magnetic_order": "none"}, "notes_on_the_results": {"notes": ["The free electrons' plasma energy is 2.64 eV (2.1 across c and 3.5 along c). The plasmon is given for light polarised along c, where the crystal conducts best. That polarisation's ε₁ first rises through zero at 0.63 eV, but with an ε₂ of 18 that is too damped to count as a plasmon. The lowest zero that is sharp, or has little loss, is the plasmon at 12.42 eV.", "Up to 8 eV, the mean ε₂ of the transitions between bands has local peaks of 36 at 0.8 eV and 22 at 2.6 eV. For light polarised along c, the ε₂ of the transitions between bands is already over 1 at 0.3 eV, the lowest energy that is looked at, so no onset is given. A clear window, in which it stays under 1 just above the plasmon, is looked for only where the plasmon lies under 5 eV.", "The absorption of a small sphere of it in water has no strong, clear peak between 0.5 and 5 eV, but rises to 73 μm² per μm³ by 5 eV. The sphere's plasmon needs ε₁ near −3.5 and a small ε₂.", "From 0.41 eV to 0.50 eV the crystal is hyperbolic: ε₁ is negative for one polarisation and positive for another, and in both larger in size than ε₂. The loss matters least at 0.46 eV, where ε is 28 + 21i across c and −30 + 22i along c. Its lower end is set by the positive ε₁, and just beyond it ε is 19 + 20i across c. Its upper end is set by the negative ε₁, and just beyond it ε is −18 + 19i along c."]}, "run_times": {"this_property": ["r²SCAN single point with independent-particle optics (9 atoms, 360 k-points, 146 bands, k·p interpolation between the k-points): 2.5 min on 4 vCPUs (Intel Xeon)."]}}